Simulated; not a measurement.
{"case": "Sb in place of Si at the interface of NiSi₂(001) on Si(001)", "method": "The results below are calculated by density functional theory, and not measured. Each follows the name of its functional. The learned potential PET-MAD relaxed 165 starting structures. From its lowest and displacements of the best, r²SCAN in our DFT code (PAW, 500 eV, Gaussian smearing of 0.1 eV) relaxed 17 to 0.02 eV/Å on a shifted 3×3 k-mesh, and gave the listed sites' values on 6×6. The slab has a dipole correction. Its two ends are held, at the distance that PET-MAD's relaxation or else the clean cell gave, unless r²SCAN's stress across it was over 0.3 GPa and so reset that. HSE06, also in our DFT code, ran on the whole cell at r²SCAN's structures. Its value is its difference from r²SCAN on 4×4, added to r²SCAN's. Taking that on 3×3 instead moves the energies and shifts that are given by up to 0.06 eV. For 4 of HSE06's sites our DFT code warned that a state with a gap or unpaired electrons might lie lower, which wasn't pursued. Band edges are the bulk crystal's in the same functional, placed in the cell by the potential at its atoms. For the lower density, only each region's lowest site, and any undistorted rival of a distorted one, were relaxed again by r²SCAN in a wider cell, with spin where they had it and values on 3×3. The meshes leave a change of under about 0.03 eV between the densities unresolved. A site has spin only where a moment is given. Nothing has spin–orbit coupling.", "check_against_measurements": "This method failed its check against measurements: r²SCAN missed 14 segregation and partition energies at silicides and germanides by 0.46 eV (root mean square), against 0.28 eV for guessing zero, though nearly all of those rest on one study each and about half weren't at equilibrium. Its shifts at the lowest site missed 22 measured changes in the effective barrier, mostly at unknown densities of dopant, by 0.26 eV, against 0.29 eV for guessing no change, and had the right sign for only 11 of the 15 that were 0.1 eV or more. No measurement tested the segregation energy from the semiconductor's interior, which site is lowest, the barriers themselves, or any value in HSE06 or at the lower density.", "numerical_checks": "In 24 cases at contacts, r²SCAN single points in VASP came within 0.08 eV of our DFT code's for one segregation energy each and any shift, and a finer k-mesh moved those by up to 0.04 eV. A longer search found no lower site for that energy but for a form of Se in Si that only a dense sheet can take. A slab thinner by a fifth moved four dopants' energies at one contact by up to 0.07 eV from the semiconductor's interior and 0.13 eV from the metal's.", "limits": "This is one ordered interface at 0 K, with one dopant atom in each cell. It has no steps, dislocations, vacancies, clusters or second phases, which can dominate a real sample, and nothing tests whether so much of the dopant would dissolve.", "interface": "Calculated figures here are r²SCAN's, unless another method is named. NiSi₂ (fluorite type, space group Fm-3m, with a = 5.39 Å before straining) is laid with its (001) face on Si(001), and its [1 0 0] direction along the semiconductor's [1 0 0]. The semiconductor has r²SCAN's own lattice, and the contact is strained to fit it, by +1.1% both along that direction and across it. The Si ends in a plane of 4 Si, with 2 bonds between those atoms. The next plane has 4 Ni, and the one over it 8 Si. The bonds from the semiconductor to the contact, up to 1.2 times the sum of the covalent radii, are 12 Si–Ni of 2.35 to 2.36 Å and 4 Si–Si of 2.52 Å. Each Ni atom at the interface has seven Si neighbours. The slab has 30 Å of the semiconductor under 16 Å of the contact. The contact's far face is held on the strained crystal's sites, and is bare. Hydrogen closes every bond of the semiconductor's far face. The learned potential PET-MAD searched over where each crystal ends and how the two lie, with single atoms of Ni and Si added or removed, and r²SCAN relaxed 7 of its lowest structures. The lowest of those was taken. Short anneals with that potential then found no lower arrangement of the same atoms. The search may have missed a lower structure, and kept only abrupt ones, so any mixing or further reaction of the two crystals is left out. The structure wasn't compared with a measured one.", "definitions": "The segregation energy is that of the cell with Sb on the lowest site found at the interface, less that with it on the lowest found in one side's interior, both in place of Si. It is negative where the dopant prefers the interface, which reaches from about 3.8 Å under the boundary to 3.8 Å over it. The boundary is the height at which Si, below, meets NiSi₂. The energies in sites count from that lowest site at the interface. Every cell is neutral and has one dopant, so in an interior too the dopants form a sheet. Its carriers can pass to the other side, 1 to 2 nm away, so that reference isn't a bulk crystal's at a set Fermi level. The shift is the doped cell's barrier for electrons less the clean cell's, from the electrostatic potential at the deep atoms of each side, so that it includes any band bending in the first 1 to 2 nm. The barrier for holes changes by as much the other way. A barrier lies between the Fermi level and a band edge of bulk Si, and is negative where the Fermi level is in that band. Sb was also tried in place of Ni or as an interstitial, with DFT only where the potential put that near the lowest. Sites that replace different atoms are compared at the chemical potentials that the crystals Si and NiSi₂ set.", "warnings": ["Some of these results are doubtful; see the notes after them."], "dopant_density_in_1e14_per_cm2": 1.69, "segregation_energy_eV": {"from the interior of Si": {"r2SCAN": -0.21, "HSE06": -0.27}, "from the interior of NiSi₂": {"r2SCAN": -1.23, "HSE06": -1.15}}, "electron_barrier_shift_eV": {"r2SCAN": -0.26, "HSE06": -0.36}, "lowest_site_at_the_interface": {"relaxed_in": "r2SCAN", "place": "the third atomic layer of Si", "sort": "in place of Si", "height_over_the_boundary_A": -3.2, "neighbours": "4 Si at 2.54 to 2.58 Å", "replaces_atom": 86}, "partition_energy_eV": {"inside NiSi₂ less inside Si": {"r2SCAN": 1.02, "HSE06": 0.88}}, "barriers_eV": {"r2SCAN": {"clean": {"for electrons": 0.22, "for holes": 0.56}, "doped": {"for electrons": -0.04, "for holes": 0.82}}, "HSE06": {"clean": {"for electrons": 0.33, "for holes": 0.82}, "doped": {"for electrons": -0.03, "for holes": 1.18}}}, "at_a_lower_density_in_r2SCAN": {"dopant_density_in_1e14_per_cm2": 0.84, "segregation_energy_eV": {"from the interior of Si": -0.27, "from the interior of NiSi₂": -1.27}, "electron_barrier_shift_eV": -0.23, "neighbours_at_the_interface": "4 Si at 2.55 to 2.59 Å"}, "sites": [{"relaxed_in": "r2SCAN", "place": "the interior of Si", "sort": "in place of Si", "height_over_the_boundary_A": -16.7, "neighbours": "4 Si at 2.57 Å", "replaces_atom": 43, "counts_as_the_interface": false, "energy_eV": {"r2SCAN": 0.21, "HSE06": 0.27}, "raises_the_upper_ends_levels_against_the_lowers_by_eV": {"r2SCAN": 0.3}}, {"relaxed_in": "r2SCAN", "place": "the seventh atomic layer of Si", "sort": "in place of Si", "height_over_the_boundary_A": -8.6, "neighbours": "4 Si at 2.57 Å", "replaces_atom": 60, "counts_as_the_interface": false, "energy_eV": {"r2SCAN": 0.16}, "raises_the_upper_ends_levels_against_the_lowers_by_eV": {"r2SCAN": 0.21}}, {"relaxed_in": "r2SCAN", "place": "the third atomic layer of Si", "sort": "in place of Si", "height_over_the_boundary_A": -3.2, "neighbours": "4 Si at 2.54 to 2.58 Å", "replaces_atom": 86, "counts_as_the_interface": true, "energy_eV": {"r2SCAN": 0.0, "HSE06": 0.0}, "electron_barrier_shift_eV": {"r2SCAN": -0.26, "HSE06": -0.36}}, {"relaxed_in": "r2SCAN", "place": "the third atomic layer of Si", "sort": "in place of Si", "height_over_the_boundary_A": -3.2, "neighbours": "4 Si at 2.54 to 2.56 Å", "replaces_atom": 90, "counts_as_the_interface": true, "energy_eV": {"r2SCAN": 0.11, "HSE06": 0.11}, "electron_barrier_shift_eV": {"r2SCAN": -0.25, "HSE06": -0.35}}, {"relaxed_in": "r2SCAN", "place": "the second atomic layer of Si", "sort": "in place of Si", "height_over_the_boundary_A": -1.9, "neighbours": "4 Si at 2.55 to 2.60 Å and 1 Ni at 2.55 Å", "replaces_atom": 87, "counts_as_the_interface": true, "energy_eV": {"r2SCAN": 0.18}, "electron_barrier_shift_eV": {"r2SCAN": -0.23}}, {"relaxed_in": "r2SCAN", "place": "the first atomic layer of Si", "sort": "in place of Si", "height_over_the_boundary_A": -0.8, "neighbours": "2 Ni at 2.53 Å and 4 Si at 2.56 to 2.80 Å", "replaces_atom": 88, "counts_as_the_interface": true, "energy_eV": {"r2SCAN": 0.37}, "electron_barrier_shift_eV": {"r2SCAN": -0.22}}, {"relaxed_in": "r2SCAN", "place": "the second atomic layer of NiSi₂", "sort": "in place of Si", "height_over_the_boundary_A": 1.5, "neighbours": "4 Ni at 2.40 to 2.56 Å and 4 Si at 2.83 Å", "replaces_atom": 110, "counts_as_the_interface": true, "energy_eV": {"r2SCAN": 0.2}, "electron_barrier_shift_eV": {"r2SCAN": -0.09}}, {"relaxed_in": "r2SCAN", "place": "the interior of NiSi₂", "sort": "in place of Si", "height_over_the_boundary_A": 9.7, "neighbours": "4 Ni at 2.44 to 2.46 Å and 6 Si at 2.78 to 2.81 Å", "replaces_atom": 132, "counts_as_the_interface": false, "energy_eV": {"r2SCAN": 1.23, "HSE06": 1.15}}], "change_in_an_electrons_potential_energy": {"about": "In r²SCAN, with the dopant on that lowest site: the median over the other atoms in slices of 4 Å, against the deep atoms of Si.", "height_over_the_boundary_A": [-30, -26, -22, -18, -14, -10, -6, -2, 2, 6, 10, 14, 16], "eV": [0.01, 0.01, 0.0, -0.01, -0.05, -0.1, -0.21, -0.03, 0.16, 0.24, 0.26, 0.25, 0.25]}, "structures": {"about": "Cartesian positions in Å, both relaxed in r²SCAN. The doped one has the lowest site at the interface, and began from PET-MAD's relaxed structure. Atoms count from 1.", "cell": [[7.6993, 0.0, 0.0], [0.0, 7.6993, 0.0], [0.0, 0.0, 61.0305]], "boundary_z": 38.14, "held_atoms": [1, 2, 9, 10, 17, 18, 25, 26, 33, 34, 35, 36, 37, 38, 39, 40, 138, 139, 140, 150, 151, 152, 162, 163, 164, 174, 175, 176], "clean": ["Si 1.605 5.766 7.875", "Si 1.954 7.692 9.158", "Si 3.874 3.843 10.519", "Si 3.837 5.768 11.878", "Si 5.762 1.918 13.238", "Si 5.764 3.843 14.598", "Si 7.689 7.693 15.960", "Si 7.689 1.918 17.321", "Si 1.605 1.918 7.873", "Si 1.954 3.842 9.160", "Si 3.874 7.692 10.517", "Si 3.837 1.917 11.878", "Si 5.762 5.768 13.238", "Si 5.764 7.693 14.599", "Si 7.689 3.843 15.959", "Si 7.689 5.768 17.320", "Si 5.455 5.767 7.873", "Si 5.803 7.692 9.158", "Si 0.024 3.843 10.519", "Si 7.687 5.768 11.878", "Si 1.912 1.918 13.238", "Si 1.915 3.843 14.598", "Si 3.840 7.693 15.960", "Si 3.839 1.918 17.321", "Si 5.455 1.919 7.874", "Si 5.803 3.843 9.160", "Si 0.025 7.692 10.517", "Si 7.687 1.918 11.877", "Si 1.912 5.768 13.238", "Si 1.915 7.693 14.599", "Si 3.840 3.843 15.959", "Si 3.839 5.768 17.320", "H 0.132 5.765 7.675", "H 2.170 5.764 6.501", "H 2.172 1.920 6.500", "H 0.132 1.916 7.671", "H 3.982 5.768 7.669", "H 6.023 5.765 6.500", "H 3.982 1.919 7.673", "H 6.021 1.920 6.501", "Si 1.915 5.768 18.681", "Si 1.914 7.693 20.042", "Si 3.839 3.845 21.403", "Si 3.839 5.769 22.766", "Si 5.764 1.919 24.123", "Si 5.764 3.841 25.486", "Si 7.689 -0.001 26.847", "Si 7.689 1.920 28.216", "Si 1.914 5.770 29.558", "Si 1.915 7.683 30.930", "Si 3.839 3.857 32.290", "Si 1.915 1.919 18.682", "Si 1.914 3.844 20.042", "Si 3.839 7.692 21.403", "Si 3.839 1.919 22.762", "Si 5.764 5.769 24.128", "Si 5.764 7.696 25.486", "Si 7.689 3.841 26.847", "Si 7.689 5.769 28.200", "Si 1.914 1.920 29.580", "Si 1.915 3.857 30.930", "Si 3.839 7.684 32.290", "Si 5.764 5.768 18.681", "Si 5.764 7.692 20.042", "Si 7.689 3.845 21.403", "Si 7.689 5.769 22.766", "Si 1.914 1.919 24.123", "Si 1.914 3.841 25.486", "Si 3.839 -0.001 26.847", "Si 3.839 1.920 28.216", "Si 5.764 5.770 29.558", "Si 5.764 7.683 30.930", "Si 7.689 3.857 32.290", "Si 5.764 1.919 18.682", "Si 5.764 3.844 20.042", "Si 7.689 7.692 21.403", "Si 7.689 1.919 22.762", "Si 1.914 5.769 24.128", "Si 1.914 7.696 25.486", "Si 3.839 3.841 26.847", "Si 3.839 5.769 28.200", "Si 5.764 1.920 29.580", "Si 5.764 3.857 30.930", "Si 7.689 7.684 32.290", "Si 3.840 5.770 33.678", "Si 5.764 1.921 34.971", "Si 5.764 3.827 36.367", "Si 7.689 0.737 37.565", "Si 3.839 1.921 33.624", "Si 5.764 5.771 35.049", "Si 5.764 0.015 36.367", "Si 7.689 3.105 37.565", "Si 7.689 5.770 33.678", "Si 1.915 1.921 34.971", "Si 1.915 3.827 36.367", "Si 3.840 0.737 37.565", "Si 7.689 1.921 33.624", "Si 1.915 5.771 35.049", "Si 1.915 0.015 36.367", "Si 3.840 3.104 37.565", "Ni 1.915 0.035 38.733", "Si 3.840 7.684 39.985", "Si 1.915 1.921 40.026", "Ni 7.689 5.771 41.336", "Si 1.915 5.771 42.599", "Si 7.689 7.688 42.652", "Ni 5.764 3.857 43.964", "Ni 1.915 3.807 38.733", "Si 3.840 3.857 39.985", "Si 1.915 5.770 39.889", "Ni 7.689 1.921 41.373", "Si 1.915 1.921 42.646", "Si 7.689 3.854 42.652", "Ni 5.764 7.684 43.964", "Ni 5.764 0.035 38.733", "Si 7.689 7.684 39.985", "Si 5.764 1.921 40.026", "Ni 3.840 5.771 41.336", "Si 5.764 5.771 42.599", "Si 3.840 7.688 42.652", "Ni 1.915 3.857 43.964", "Ni 5.764 3.807 38.733", "Si 7.689 3.857 39.985", "Si 5.765 5.770 39.889", "Ni 3.840 1.921 41.373", "Si 5.764 1.921 42.646", "Si 3.840 3.854 42.652", "Ni 1.915 7.684 43.964", "Si 7.689 3.852 45.272", "Si 5.765 5.771 45.273", "Ni 3.840 1.921 46.573", "Si 5.765 1.921 47.893", "Si 3.840 3.845 47.899", "Ni 1.915 -0.001 49.179", "Si 3.840 7.697 50.515", "Si 1.915 1.921 50.517", "Ni 7.690 5.771 51.781", "Si 1.915 5.771 53.204", "Si 7.689 7.696 53.204", "Ni 5.765 3.846 54.531", "Si 7.689 7.689 45.272", "Si 5.764 1.921 45.265", "Ni 3.840 5.771 46.588", "Si 5.765 5.771 47.899", "Si 3.840 7.696 47.899", "Ni 1.915 3.843 49.179", "Si 3.840 3.844 50.515", "Si 1.915 5.771 50.514", "Ni 7.690 1.921 51.784", "Si 1.915 1.921 53.204", "Si 7.689 3.846 53.204", "Ni 5.765 7.695 54.531", "Si 3.840 3.852 45.272", "Si 1.915 5.771 45.273", "Ni 7.689 1.921 46.573", "Si 1.915 1.921 47.893", "Si 7.689 3.845 47.899", "Ni 5.765 -0.001 49.179", "Si 7.689 7.697 50.515", "Si 5.765 1.921 50.517", "Ni 3.840 5.771 51.781", "Si 5.765 5.771 53.204", "Si 3.840 7.696 53.204", "Ni 1.915 3.846 54.531", "Si 3.840 7.689 45.272", "Si 1.915 1.921 45.265", "Ni 7.689 5.771 46.588", "Si 1.915 5.771 47.899", "Si 7.689 7.696 47.899", "Ni 5.765 3.843 49.179", "Si 7.689 3.844 50.515", "Si 5.765 5.771 50.514", "Ni 3.840 1.921 51.784", "Si 5.765 1.921 53.204", "Si 3.840 3.846 53.204", "Ni 1.915 7.695 54.531"], "doped": ["Si 1.605 5.766 7.721", "Si 1.954 7.692 9.004", "Si 3.874 3.842 10.365", "Si 3.837 5.767 11.724", "Si 5.762 1.917 13.084", "Si 5.764 3.842 14.445", "Si 7.689 7.692 15.807", "Si 7.689 1.918 17.168", "Si 1.605 1.918 7.719", "Si 1.954 3.842 9.006", "Si 3.874 7.692 10.364", "Si 3.837 1.917 11.724", "Si 5.762 5.767 13.084", "Si 5.764 7.692 14.445", "Si 7.689 3.842 15.806", "Si 7.688 5.767 17.167", "Si 5.455 5.767 7.719", "Si 5.803 7.692 9.004", "Si 0.025 3.843 10.365", "Si 7.687 5.768 11.724", "Si 1.912 1.917 13.084", "Si 1.915 3.842 14.445", "Si 3.840 7.692 15.806", "Si 3.840 1.918 17.168", "Si 5.455 1.919 7.721", "Si 5.803 3.843 9.006", "Si 0.024 7.692 10.363", "Si 7.687 1.917 11.724", "Si 1.912 5.767 13.085", "Si 1.915 7.692 14.446", "Si 3.840 3.842 15.806", "Si 3.840 5.767 17.167", "H 0.132 5.765 7.521", "H 2.170 5.764 6.347", "H 2.172 1.920 6.346", "H 0.132 1.916 7.517", "H 3.982 5.768 7.515", "H 6.023 5.765 6.347", "H 3.982 1.919 7.519", "H 6.021 1.920 6.347", "Si 1.914 5.767 18.527", "Si 1.914 7.691 19.889", "Si 3.838 3.844 21.252", "Si 3.838 5.767 22.617", "Si 5.764 1.918 23.966", "Si 5.764 3.836 25.332", "Si 7.684 0.001 26.699", "Si 7.687 1.918 28.076", "Si 1.913 5.768 29.377", "Si 1.914 7.661 30.766", "Si 3.823 3.886 32.148", "Si 1.914 1.918 18.529", "Si 1.914 3.844 19.889", "Si 3.838 7.691 21.252", "Si 3.837 1.918 22.610", "Si 5.764 5.767 23.978", "Si 5.764 7.699 25.332", "Si 7.684 3.836 26.698", "Si 7.677 5.768 28.045", "Si 1.915 1.919 29.439", "Si 1.915 3.877 30.765", "Si 3.821 7.647 32.148", "Si 5.764 5.767 18.529", "Si 5.764 7.691 19.891", "Si 7.690 3.844 21.252", "Si 7.690 5.767 22.617", "Si 1.914 1.918 23.975", "Si 1.914 3.839 25.341", "Si 3.844 0.001 26.699", "Si 3.842 1.918 28.075", "Si 5.764 5.768 29.425", "Si 5.764 7.682 30.804", "Si 7.708 3.886 32.148", "Si 5.764 1.918 18.530", "Si 5.764 3.843 19.891", "Si 7.690 7.691 21.252", "Si 7.691 1.918 22.610", "Si 1.914 5.768 23.982", "Si 1.914 7.696 25.341", "Si 3.844 3.836 26.699", "Si 3.850 5.768 28.045", "Si 5.764 1.919 29.448", "Si 5.765 3.854 30.804", "Si 7.705 7.647 32.149", "Si 3.822 5.766 33.590", "Sb 5.762 1.915 34.878", "Si 5.762 3.967 36.434", "Si 7.692 0.729 37.541", "Si 3.685 1.917 33.413", "Si 5.764 5.767 34.941", "Si 5.766 -0.135 36.436", "Si 7.689 3.107 37.540", "Si 7.706 5.766 33.590", "Si 1.913 1.918 34.939", "Si 1.913 3.833 36.326", "Si 3.836 0.728 37.541", "Si 7.840 1.917 33.414", "Si 1.914 5.767 34.985", "Si 1.917 0.003 36.325", "Si 3.836 3.106 37.541", "Ni 1.914 0.028 38.683", "Si 3.830 7.678 39.960", "Si 1.914 1.915 39.980", "Ni 7.692 5.766 41.306", "Si 1.914 5.767 42.575", "Si 7.691 7.684 42.624", "Ni 5.764 3.850 43.937", "Ni 1.914 3.802 38.686", "Si 3.830 3.854 39.960", "Si 1.914 5.766 39.842", "Ni 7.695 1.917 41.340", "Si 1.914 1.917 42.619", "Si 7.692 3.849 42.624", "Ni 5.764 7.684 43.937", "Ni 5.763 0.032 38.721", "Si 7.697 7.679 39.959", "Si 5.764 1.919 40.000", "Ni 3.834 5.765 41.307", "Si 5.763 5.767 42.570", "Si 3.837 7.683 42.625", "Ni 1.915 3.852 43.943", "Ni 5.764 3.807 38.719", "Si 7.697 3.855 39.960", "Si 5.764 5.768 39.858", "Ni 3.831 1.916 41.340", "Si 5.763 1.917 42.610", "Si 3.837 3.849 42.625", "Ni 1.915 7.682 43.943", "Si 7.688 3.848 45.253", "Si 5.764 5.767 45.250", "Ni 3.841 1.919 46.558", "Si 5.764 1.919 47.881", "Si 3.840 3.843 47.884", "Ni 1.915 -0.003 49.168", "Si 3.839 7.696 50.507", "Si 1.915 1.920 50.509", "Ni 7.690 5.770 51.778", "Si 1.915 5.771 53.204", "Si 7.689 7.696 53.204", "Ni 5.765 3.846 54.531", "Si 7.688 7.688 45.253", "Si 5.764 1.918 45.244", "Ni 3.841 5.768 46.569", "Si 5.764 5.769 47.885", "Si 3.840 7.693 47.884", "Ni 1.915 3.842 49.168", "Si 3.839 3.844 50.507", "Si 1.915 5.769 50.507", "Ni 7.690 1.921 51.781", "Si 1.915 1.921 53.204", "Si 7.689 3.846 53.204", "Ni 5.765 7.695 54.531", "Si 3.841 3.848 45.253", "Si 1.915 5.768 45.254", "Ni 7.688 1.918 46.558", "Si 1.915 1.919 47.880", "Si 7.689 3.843 47.884", "Ni 5.764 -0.003 49.170", "Si 7.690 7.696 50.507", "Si 5.765 1.920 50.510", "Ni 3.840 5.770 51.778", "Si 5.765 5.771 53.204", "Si 3.840 7.696 53.204", "Ni 1.915 3.846 54.531", "Si 3.841 7.688 45.253", "Si 1.915 1.918 45.247", "Ni 7.688 5.768 46.569", "Si 1.915 5.769 47.883", "Si 7.689 7.693 47.884", "Ni 5.765 3.842 49.170", "Si 7.690 3.844 50.507", "Si 5.765 5.769 50.508", "Ni 3.840 1.921 51.781", "Si 5.765 1.921 53.204", "Si 3.840 3.846 53.204", "Ni 1.915 7.695 54.531"]}, "notes_on_the_results": {"warnings": ["In r²SCAN the Fermi level of the doped cell lies at or past a band edge of Si. Carriers then limit the shift, which depends on the method's gap and the slab's thickness.", "In HSE06 the Fermi level of the doped cell lies at or past a band edge of Si. Carriers then limit the shift, which depends on the method's gap and the slab's thickness."]}, "run_times": ["r²SCAN relaxation in our DFT code, 22 runs (176 to 352 atoms): 219 to 664 s each on 16 vCPUs (AMD EPYC, Intel Xeon).", "search of the dopant's sites with the learned potential PET-MAD (176 atoms): 537 s on 16 vCPUs (Intel Xeon).", "r²SCAN single point in our DFT code, 24 runs (176 to 352 atoms): 141 to 597 s each on 16 vCPUs (AMD EPYC, Intel Xeon).", "HSE06 single point in our DFT code, 5 runs (176 atoms): 503 to 896 s each on 60 vCPUs (AMD EPYC, Intel Xeon).", "HSE06 single point in our DFT code, 5 runs (176 atoms): 357 to 571 s each on 32 vCPUs (AMD EPYC).", "r²SCAN single point in our DFT code, 3 runs (352 atoms): 365 to 554 s each on 32 vCPUs (AMD EPYC, Intel Xeon).", "r²SCAN band edges of a bulk crystal in our DFT code, 2 runs (2 atoms): 5 s each on 16 vCPUs (AMD EPYC).", "HSE06 band edges of a bulk crystal in our DFT code (2 atoms): 7 s on 16 vCPUs (AMD EPYC)."]}